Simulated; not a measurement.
{"formula": "Hg6SnP4Cl6", "space_group": "P2_13", "property": "relaxed structure and formation energy", "method": {"name": "r²SCAN", "program": "dft", "known_error": "On oxides and halides in our tests, it missed measured formation enthalpies by 0.07 eV per atom and volumes by 1% on average. Its competing phases and elements may have used any of our builds. Put on one zero, their energies agreed within 0.13 meV per atom in nine of ten, but about one magnetic run in fifty ended in another state."}, "notes": ["A learned potential took the relaxation's first steps, and DFT finished it. No distortion of lower symmetry was looked for, except any that an order of spins or orbitals brings, so the crystal may be unstable against one.", "The values with spin–orbit coupling rest on a further run, with no atom moved. All the others leave it out.", "The hull is built from a list of measured and predicted phases of these elements, in the same method. Most of those were relaxed by a learned potential and then loosely by DFT, which in a few left the potential's cell as it was.", "A label such as Hg1 counts that element's sites, in the structure's order.", "Our list of phases has no other structure of this formula, so none was compared.", "The gap in r²SCAN is typically 20 to 30% too narrow, by our tests."], "structure": {"cell": {"a": 11.971}, "sites": [["Hg", "12b", 0.0118, 0.2332, 0.7188], ["Hg", "12b", 0.014, 0.2733, 0.2093], ["Sn", "4a", 0.0254, 0.0254, 0.0254], ["P", "4a", 0.209, 0.209, 0.209], ["P", "4a", 0.3152, 0.3152, 0.3152], ["P", "4a", 0.6862, 0.6862, 0.6862], ["P", "4a", 0.7916, 0.7916, 0.7916], ["Cl", "12b", 0.0076, 0.3119, 0.4566], ["Cl", "12b", 0.0151, 0.2835, 0.9497]], "relaxed_in": "r²SCAN", "before_relaxation": {"source": "a measured one from the Crystallography Open Database", "space_group": "P2_13", "cell": {"a": 11.865}, "sites": [["Hg", "12b", 0.0125, 0.2322, 0.7183], ["Hg", "12b", 0.0144, 0.2743, 0.2102], ["Sn", "4a", 0.0264, 0.0264, 0.0264], ["P", "4a", 0.2099, 0.2099, 0.2099], ["P", "4a", 0.3158, 0.3158, 0.3158], ["P", "4a", 0.6868, 0.6868, 0.6868], ["P", "4a", 0.7927, 0.7927, 0.7927], ["Cl", "12b", 0.0076, 0.3094, 0.4559], ["Cl", "12b", 0.0154, 0.2857, 0.9493]]}}, "values": {"formation_energy_eV_per_atom": -0.609, "energy_above_hull_meV_per_atom": 0, "cohesive_energy_eV_per_atom": 2.22, "band_gap_eV": 2.65, "gap_is_direct": false, "least_direct_gap_eV": 2.67, "density_g_per_cm3": 6.42, "volume_Å3_per_atom": 25.23, "magnetic_order": "none", "formation_energy_with_spin_orbit_eV_per_atom": -0.614, "band_gap_with_spin_orbit_eV": 2.59, "least_direct_gap_with_spin_orbit_eV": 2.64, "dimensions_of_bonding": 3, "is_polar": false, "nearest_neighbours_Å": {"P–P": 2.19, "Hg–P": 2.46, "Sn–Cl": 2.6, "Hg–Cl": 2.83}, "neighbours": {"Hg1 and Hg2": "2 P at 2.46 Å (167 to 171° apart) and 4 Cl at 2.83 to 3.31 Å", "Sn": "6 Cl (3 at 2.60 and 3 at 3.22 Å) [SnCl₃ trigonal pyramid]", "P1, P2, P3 and P4": "1 P at 2.19 to 2.20 Å and 3 Hg at 2.46 Å", "Cl1": "1 Sn at 2.60 Å and 4 Hg at 3.00 to 3.28 Å", "Cl2": "4 Hg at 2.83 to 3.31 Å and 1 Sn at 3.22 Å"}, "shortest_distances_of_other_pairs_Å": {"Hg–Sn": 3.7, "Hg–Hg": 3.94}, "lowest_mixture_of_other_formulas": [{"formula": "Hg7P4Cl6", "space_group": "Pa-3", "share_of_atoms": 0.571, "formation_energy_eV_per_atom": -0.541, "structure_is_by_analogy": true}, {"formula": "Hg2P3Cl", "space_group": "C2/c", "share_of_atoms": 0.202, "formation_energy_eV_per_atom": -0.294, "structure_is_from": "the Materials Project"}, {"formula": "SnCl2", "space_group": "Pnma", "share_of_atoms": 0.176, "formation_energy_eV_per_atom": -1.143, "structure_is_from": "the Materials Project"}, {"formula": "Hg", "share_of_atoms": 0.05}], "energy_above_that_mixture_meV_per_atom": -38}, "measured": ["Measured at an unlisted temperature: a = 11.865 Å (Olenev et al., European Journal of Inorganic Chemistry, page 547, 2002; COD 4031614). The relaxed volume is 2.7% larger. In the measured cell, the relaxed fractional coordinates put every atom within 0.04 Å of its measured place.", "Measured: volume 24.56 Å³/atom (diffraction)."], "notes_on_the_results": {"notes": ["Through its 2 P and 4 Cl, each Hg shares edges with 4 Hg and 2 Sn, and corners with 8 Hg (Hg–Cl–Hg 95 to 165°). Through its 6 Cl, Sn shares edges with 12 Hg.", "The formation energy is relative to solid Hg, grey Sn, black P (measured enthalpies usually start from red P or else from white P, which lies higher) and Cl₂ molecules.", "The relaxed crystal is itself among the listed phases, one from the Materials Project, and the Materials Project or the COD lists a sample in its space group.", "No moments survive from a start with parallel spins.", "The band gap is indirect, from a point near k = (0.09, 0, 0.02) to a point near k = (0.24, 0.19, 0.21). At their nearest, the two edges' k-points lie 0.16 Å⁻¹ apart. The least direct gap lies at a point near k = (0.3, 0, 0.03). Here k is in the reciprocal axes of the conventional cell."]}, "run_times": {"relaxation_and_ground_state": ["The learned potential PET-MAD, first guess at the structure, which DFT may not use (68 atoms): 17 s on 4 vCPUs (Intel Xeon).", "r²SCAN single point (68 atoms, 2×2×2 k-mesh, spin-polarised): 18 s on 16 vCPUs (AMD EPYC).", "r²SCAN single point (68 atoms, 4 k-points): 78 s on 4 vCPUs (Intel Xeon).", "r²SCAN relaxation, 2 runs (68 atoms): 32 s (2×2×2 k-mesh, 9 steps) and 48 s (32 k-points, 3 steps) on 16 vCPUs.", "r²SCAN single point with band energies, 5 runs (68 atoms, 2×2×2 k-mesh): from 49 s (bands at 6 k-points) to 7.1 min (bands at 52 k-points) on 16 vCPUs, summing to 13 min.", "r²SCAN+SOC single point with band energies, 2 runs (68 atoms, 4 k-points, bands at 8 k-points): 4.3 to 4.9 min each on 16 vCPUs (Intel Xeon).", "Together these used 6.5 vCPU-hours."]}}